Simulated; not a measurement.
{"step": "CHCHCCH* → CHCCH* + CH*", "face": "hexagonal MoSi₂(10-11)", "about": "Part of a network of reactions for the thermal atomic layer deposition of MoSi2 on itself. The slab was cut from the crystal at rev-vdW-DF2's lattice (a = 4.612, c = 6.600 Å), and is 6.8 Å thick, with its lowest 45% of atoms held and Si outermost. In rev-vdW-DF2 it had the lowest surface energy, by only 0.7%, of 24 endings of 6 low-index faces that aren't polar, each in its smallest cell, at chemical potentials midway between those of the film's equilibria with its two neighbouring solids. In rev-vdW-DF2's tests of this slab with Cl, CO and an adatom, a finer k-mesh than the energies' moved an energy of adsorption by up to 0.02 eV (1.5%), a wider cell (where the site was the same) by 0.02 eV (1.3%), and more held layers by 0.03 eV (2.0%), where the percentages are of those energies' mean size. The solid MoSi2 of a cycle's reactions is the usual form, against which this one's static energy is +0.028 eV an atom in rev-vdW-DF2. The film is taken to be this form of the crystal, though it may grow in another, or be amorphous.", "method": "Plane-wave PAW DFT in our DFT code. rev-vdW-DF2 made the structures and vibrations, from starts that learned potentials proposed, and r²SCAN+rVV10, optB88-vdW and RPBE are single points on those structures. optB88-vdW is close kin to rev-vdW-DF2, so their agreement shows little, and RPBE has no dispersion, so it binds large fragments too weakly. A star marks what is adsorbed. Each fragment is alone in its cell on a clean face, where a film that grows is crowded and rough. Energies are electronic, with no zero-point energy unless they say so. The slab is Mo18Si42, with its lowest 27 atoms held, in a cell of 1.07 nm² by 22.5 Å, with a dipole correction. Its k-mesh is 2×2 shifted for structures and 3×3 for energies, which are extrapolated from a Gaussian smearing of 0.2 eV. Each energy had a search for lower electronic states. rev-vdW-DF2's also tested for a magnet, and the other methods have spin only where it found one. Wavenumbers are with the slab held still, so by the reduced mass the stretch of a bond to one of its atoms is too low, by up to about half where that atom is much the lighter. Reactants and products are each at their lowest found, and apart, from runs that aren't among those timed here. Atoms count as bonded within 1.22 times the sum of their covalent radii plus 0.1 Å, and hollows of different stacking aren't told apart.", "search": "The learned potential PET-MAD began 18 scans and 40 guesses with the bonds half made, and refined the lowest, which it also tried at 24 other places. Another learned potential climbed from 32 copies of the lowest tops. DFT tried 2 of the lowest paths, and a lower one may exist. Moves between sites and conformers are taken to be faster than the step. One calculator jumped between all these structures, which is the likely cause of any warning on its trajectory's energy.", "known_errors": ["Against 15 barriers of small molecules on Ru, Rh, Ir and NiAl, derived from measurements (three are those of functionals that match molecular beams, one of them RPBE), the mean absolute error was 0.41 eV (46% of the mean size) in rev-vdW-DF2, 0.50 (55%) in r²SCAN+rVV10, 0.35 (39%) in optB88-vdW and 0.16 (18%) in RPBE. On average rev-vdW-DF2 put the 7 from the gas 0.56 eV (77%) too low, the 5 splittings on the surface 0.29 eV (31%) too low and the 3 recombinations 0.28 eV (22%) too high. In rev-vdW-DF2, 29 differences between them of over 0.2 eV (0.87 on average) were 58% off, and 86% had the right sign. So rev-vdW-DF2 missed our pass mark (0.2 eV and 25%, with differences under 50% off and 85% right in sign). RPBE met it. Trends between faces are barely tested. No measured case had a halogen, a precursor or a large ligand, or was on Mo or a silicide.", "A random 162 steps were searched again on PET-MAD alone, about three times as hard and from another seed. In rev-vdW-DF2 its top was over 0.1 eV lower (about 14% of a typical barrier) in 24, and that much higher in 11. Only 10 of the lower ones were converged saddles that lead to the products, and those were at most 0.5 eV lower.", "As a test of the program alone, VASP made r²SCAN+rVV10 single points on the same structures for 1099 steps of smaller fragments without spin. Its barriers differed from our DFT code's by a mean 0.004 eV (0.6% of their mean size), and by at most 0.03."], "outcome": "The top is a saddle that was converged on DFT's forces, with a negative curvature along its mode. DFT relaxations from its two sides gave the structures before and after it. Those could stop at 0.05 eV/Å, so either may be a shelf and no true minimum.", "top_above_the_reactants_eV": {"rev-vdW-DF2": 1.56, "r²SCAN+rVV10": 1.62, "optB88-vdW": 1.57, "RPBE": 1.47, "range": "0.15 eV, 10% of their mean size (0.06 eV without RPBE)"}, "reaction_energy_eV": {"rev-vdW-DF2": 0.08, "r²SCAN+rVV10": 0.04, "optB88-vdW": 0.12, "RPBE": 0.07, "range": "0.08 eV, of values near zero (0.08 eV without RPBE)", "signs": "agree"}, "rates": {"about": "By transition-state theory, at kT/h over the highest in free energy of the top and the two sides, with no tunnelling, diffusion or count of equivalent paths. Where two fragments meet, a constant is per site, and is to be multiplied by both coverages. The adsorbate's atoms vibrate harmonically on a rigid slab, with imaginary modes and those under 50 cm⁻¹ raised to that, which understates the entropy of what is loosely bound.", "°C": [200, 300, 400], "forward": {"rev-vdW-DF2_zero_point_change_to_the_top_eV": -0.12, "rev-vdW-DF2_prefactor_over_the_top_at_300_°C_per_s": "1.0e+13", "log10_rate_constant_per_s": {"rev-vdW-DF2": [-2.5, 0.3, 2.3], "r²SCAN+rVV10": [-3.1, -0.2, 1.8], "optB88-vdW": [-2.5, 0.3, 2.2], "RPBE": [-1.4, 1.2, 3.0], "range": [1.7, 1.4, 1.2], "range_without_RPBE": [0.6, 0.5, 0.5]}}, "backward": {"rev-vdW-DF2_zero_point_change_to_the_top_eV": -0.03, "rev-vdW-DF2_prefactor_over_the_top_at_300_°C_per_s": "7.8e+12", "log10_rate_constant_per_s": {"rev-vdW-DF2": [-2.7, 0.0, 2.0], "r²SCAN+rVV10": [-3.7, -0.8, 1.3], "optB88-vdW": [-2.3, 0.4, 2.3], "RPBE": [-1.7, 0.9, 2.7], "range": [2.0, 1.7, 1.4], "range_without_RPBE": [1.4, 1.2, 1.0]}}}, "in_rev-vdW-DF2": {"apart": {"CHCHCCH*": "C to 2 Si; C to 1 Mo and 1 Si (×2); C to 1 Mo", "CH*": "C to 1 Mo and 3 Si", "CHCCH*": "C to 2 Si; C to 1 Mo and 1 Si (×2)"}, "along_the_path": {"before": {"eV_against_the_top_on_the_structures_mesh": -1.1, "parting_C4–C6_Å": 1.45, "bonded": "C to 2 Si (×2); C to 1 Mo and 1 Si"}, "top": {"eV_against_the_top_on_the_structures_mesh": 0.0, "parting_C4–C6_Å": 2.28, "bonded": "C to 2 Si (×2); C to 1 Mo and 1 Si (×2)"}, "after": {"eV_against_the_top_on_the_structures_mesh": -0.73, "parting_C4–C6_Å": 3.15, "bonded": "C to 2 Si; C to 1 Mo and 1 Si (×2); C to 3 Si"}}, "at_the_top": {"bonds_to_the_slab_Å": {"C1–Si(s)": [1.94, 1.94], "C3–Si(s)": [1.91], "C3–Mo(s)": [2.27], "C4–Si(s)": [1.97], "C4–Mo(s)": [2.4], "C6–Si(s)": [1.82, 1.83]}, "own_bonds_Å": {"C1–H2": 1.1, "C1–C3": 1.5, "C3–C4": 1.42, "C4–H5": 1.1, "C6–H7": 1.09}, "bader_charge_e": -3.98, "bader_charges_e": {"C1": -1.19, "H2": 0.05, "C3": -0.77, "C4": -0.68, "H5": 0.06, "C6": -1.52, "H7": 0.08}, "work_function_eV": {"clean": 5.07, "with_it": 4.38}, "d_band_centre_of_the_bonded_atoms_when_clean_eV": -0.1, "largest_move_of_a_slab_atom_Å": 0.37, "wavenumbers_cm-1": "269i 254 366 405 456 491 533 559 579 644 671 803 812 821 922 1041 1126 1255 3014 3021 3117", "structure_Å": "C1 0.00 0.00 1.08; H2 0.01 0.09 2.18; C3 -0.70 -1.18 0.47; C4 -0.82 -2.52 0.93; H5 -0.34 -2.82 1.87; C6 -3.04 -2.84 1.31; H7 -3.06 -2.80 2.40; Si(s) -0.45 1.52 -0.03; Si(s) 1.58 -0.28 -0.01; Mo(s) 0.34 -2.35 -1.17; Si(s) -1.67 -0.67 -1.09; Si(s) -2.06 -3.82 0.12; Si(s) -3.72 -1.82 -0.02"}}, "run_times": ["a search for a fragment's poses with the learned potential PET-MAD (67 atoms): 401 s on 16 vCPUs (AMD EPYC).", "a search for a step's saddles with the learned potential PET-MAD (67 atoms): 694 s on 16 vCPUs (AMD EPYC).", "rev-vdW-DF2 search for a saddle and its ends in our DFT code, with the learned potential PET-MAD choosing the steps (67 atoms): 513 s on 16 vCPUs (AMD EPYC).", "rev-vdW-DF2 relaxation of a slab in our DFT code (60 atoms): 35 s on 16 vCPUs (Intel Xeon).", "rev-vdW-DF2 single point on a slab in our DFT code, with a search for lower electronic states, 3 runs (60 to 67 atoms): 17 to 202 s each on 16 vCPUs (AMD EPYC, Intel Xeon).", "r²SCAN+rVV10 single point on a slab in our DFT code, with a search for lower electronic states, 2 runs (60 to 67 atoms): 61 to 133 s each on 16 vCPUs (AMD EPYC, Intel Xeon).", "optB88-vdW single point on a slab in our DFT code, with a search for lower electronic states, 2 runs (60 to 67 atoms): 40 to 101 s each on 16 vCPUs (AMD EPYC, Intel Xeon).", "RPBE single point on a slab in our DFT code, with a search for lower electronic states, 2 runs (60 to 67 atoms): 22 to 34 s each on 16 vCPUs (Intel Xeon).", "searches for saddles and their ends with a learned potential, and not DFT (67 atoms): 16 s on one shared H100.", "rev-vdW-DF2 force constants of an adsorbate by finite differences in our DFT code, 2 runs (67 atoms): 162 to 257 s each on 16 vCPUs (Intel Xeon)."]}